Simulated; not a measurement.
{"formula": "Sn5(BF4)F9", "space_group": "P2_1/c", "property": "point defect", "of": {"defect": "Ge on B's site"}, "method": {"name": "r²SCAN+rVV10 supercell at one k-point, searched from several starting structures in PBEsol, corrected for its size, and set against HSE06's band edges", "program": "VASP 6.6.1, with our DFT code for the band edges and the permittivity, and pydefect 0.10.1 for the correction", "known_error": "Twenty donors' levels were 0.15 eV from measured ones on average, but the seven deeper than 0.1 eV were 0.4 off and the worst 1.4, and localised holes were up to 0.8 eV too deep; formation energies were 0.5 eV off for Schottky and Frenkel pairs, nearly all in halides, and a like calculation of neutral oxygen vacancies was 0.8 eV off."}, "notes": ["Charges from +1 to −1 were calculated, in a supercell of 152 atoms whose images lie 13.8 Å apart. There, at one mean-value k-point, away from Γ, VASP relaxed nine defect structures with PBEsol, and then, with r²SCAN+rVV10, the best at each charge that the defect held. A relaxation stops, often at its first step in the second functional, once it is predicted to gain under 4 meV more in the first or 8 meV in the second, and that gain is counted. One that runs out of steps may have up to 50 meV left. The size correction (after Kumagai and Oba) uses a static permittivity of 10.8 to 17.4 by axis.", "The remaining notes are on the crystal's structure and ground state.", "The gap of a halide in r²SCAN+rVV10 is typically 25 to 35% too narrow, by our tests."], "caution": "Some of these results are doubtful; see the notes after them.", "values": {"host_band_gap_eV": 4.92, "stable_charges": [1, 0, -1], "transition_levels": [{"charges": "+1/0", "above_valence_band_eV": 1.82, "below_conduction_band_eV": 3.11}, {"charges": "0/-1", "above_valence_band_eV": 1.93, "below_conduction_band_eV": 3.0, "kind": "hole localised at the defect"}], "formation_energy_with_fermi_level_at_valence_band_top_eV": {"+1": -0.63, "0": 1.19, "-1": 3.12}, "formation_energy_with_fermi_level_in_mid_gap_eV": 0.65, "growth_for_these_energies": {"favours_the_defect": "most", "chemical_potentials_from_elements_at_0_K_eV": {"Ge": 0.0, "B": -2.2}, "in_equilibrium_with": ["elemental Ge", "solid Sn₃(BF₄)F₅ from the Materials Project", "solid SnF₂ from our own calculations", "solid Sn₆GeF₁₆ (structure by analogy)"]}, "unpaired_electrons": {"+1": 0, "0": 1, "-1": 0}}, "structure": {"cell": {"a": 13.453, "b": 7.546, "c": 13.801, "beta": 119.36}, "sites": [["Sn", "4e", 0.0517, 0.109, 0.3423], ["Sn", "4e", 0.1251, 0.5961, 0.5054], ["Sn", "4e", 0.2348, 0.084, 0.6811], ["Sn", "4e", 0.2982, 0.6096, 0.8183], ["Sn", "4e", 0.3791, 0.16, 0.9984], ["B", "4e", 0.4237, 0.6989, 0.1328], ["F", "4e", 0.0132, 0.1396, 0.9541], ["F", "4e", 0.078, 0.0908, 0.6834], ["F", "4e", 0.1179, 0.0162, 0.5026], ["F", "4e", 0.1452, 0.6229, 0.8242], ["F", "4e", 0.1934, 0.0307, 0.1639], ["F", "4e", 0.2017, 0.6952, 0.176], ["F", "4e", 0.2266, 0.1545, 0.0014], ["F", "4e", 0.2713, 0.1677, 0.3666], ["F", "4e", 0.3038, 0.5249, 0.3711], ["F", "4e", 0.3645, 0.6373, 0.6088], ["F", "4e", 0.3555, 0.5749, 0.0509], ["F", "4e", 0.445, 0.6388, 0.2362], ["F", "4e", 0.4741, 0.2244, 0.3688]], "relaxed_in": "r²SCAN+rVV10", "starting_structure": "a calculated one from the Materials Project"}, "ground_state": {"method": "r²SCAN+rVV10", "program": "our DFT code", "energy_above_hull_meV_per_atom": 0, "magnetic_order": "none"}, "notes_on_the_results": {"notes": ["Aligned by the mean electrostatic potential, HSE06's valence-band top lies 0.38 eV below r²SCAN+rVV10's, and its conduction-band bottom 0.36 eV above r²SCAN+rVV10's, whose gap is 4.19 eV with the supercell's settings. These values leave out spin–orbit coupling, which narrows the ground state's gap by 0.03 eV. Unless it is said below, a deep level stays put while those edges move, so its depth changes by that edge's shift.", "At the level (0/−1) the hole is localised on a single Ge (one with 4 F neighbours). Its energy is taken from the orbital that it empties, in the distorted cell with that orbital filled, since r²SCAN would spread it out, and moves with the valence-band top from r²SCAN to HSE06. In our tests holes that spread this far over their neighbours came out 0.2 to 0.3 eV too deep in a cell of the usual size.", "At a charge of +1, it has 5 F at 1.74 to 1.82 Å, where B had 4 F at 1.39 to 1.42 Å, and one F atom has moved 1.4 Å towards the defect's site. At a charge of −1, it has 4 F at 1.84 to 2.11 Å, where B had 4 F at 1.39 to 1.42 Å, and lies 0.7 Å off the site, and one F atom has moved 1.5 Å off its site. At a charge of 0 the defect has the localised hole. 44% of its orbital is on one Ge, with 26% in all on two F and 8% on one Sn nearby. The Ge's 4 bonds to F, of 1.84 to 2.11 Å, shorten by between 0.05 and 0.24 Å. The Ge moves 0.19 Å relative to those neighbours.", "The following capture's numbers are only for information, and aren't settled, since the carrier is loosely trapped, and in GaN such a one's emission came out 0.8 eV too low. At a charge of 0 the defect can capture an electron from the conduction-band bottom, which frees 3.00 eV. The atoms then move, by 5.5 amu^½ Å in mass-weighted distance, and give 1.37 eV to phonons, so the emission peaks at 1.63 eV. Of that relaxation, 0.39 eV is the correction for the cell's size, mostly for the ions' polarisation beyond it. The motion and its forces are only those within the cell. By the forces that set off that motion, the phonons' mean energy is 53 meV, and so the Huang–Rhys factor is 26. That makes the band 0.63 eV wide at half its height in the cold, and 0.72 eV at 300 K. The two states' parabolas cross 0.48 eV up, which is the classical barrier to capture without light. Any error in HSE06's gap passes into these energies.", "By this method a hole also traps itself in the perfect crystal, by 1.37 eV, so no more than the rest of its depth binds it to the defect.", "F₂ is taken as no richer than at 1000 K and 1 bar, and all else is at 0 K. With the Fermi level less than 0.63 eV above the valence-band top, or less than 1.81 eV below the conduction-band bottom, its energy is below zero, so it would form until it had pushed the Fermi level back. The supercell's shape and volume were held, and the strain around this Ge reaches its images, so the formation energies may be too high or too low.", "The charge 0 is stable by only 0.05 eV, which is within this method's error, so it may not be stable at all. Only the nearest neighbours are listed, so longer bonds may be left out. HSE06 often makes so wide a gap too narrow, by a few tenths of an eV or, in the widest, by over 2 eV, so levels may lie further from one edge or both than is given, and one just inside the true gap may be missed. The edges' error also passes into the formation energies of charged states, and of those with a shallow or localised carrier.", "The remaining notes are on the crystal's structure and ground state.", "The crystal's relaxation moved far from the starting structure."]}, "run_times": {"this_property": ["Our DFT code, r²SCAN single point, 2 runs (76 atoms): 9 s (9 k-points) and 35 s (45 k-points) on 16 vCPUs (AMD EPYC).", "Our DFT code, r²SCAN single point with band energies, 4 runs (76 atoms): from 26 s (24 k-points, bands at 4 k-points) to 70 s (9 k-points, bands at 52 k-points) on 16 vCPUs (AMD EPYC), summing to 3.1 min.", "Our DFT code, HSE06 single point with band energies (76 atoms, 9 k-points, bands at 3 k-points): 11 min on 32 vCPUs (AMD EPYC).", "Our DFT code, r²SCAN DFPT Γ-point phonons, permittivity and Born charges with their ground state (76 atoms, 9 k-points, further k-points of its own for the field's response): 6.0 min on 16 vCPUs (AMD EPYC).", "pydefect, finite-size charge corrections, 20 runs: 2 to 6 s each on 4 vCPUs, summing to 55 s.", "Its runs, timed or not, include those on the perfect crystal, and any on an element, but not those behind its hull of competing phases."]}}